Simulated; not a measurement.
{"formula": "SrLaMg", "space_group": "I4mm", "property": "relaxed structure and formation energy", "method": {"name": "r²SCAN", "program": "dft", "known_error": "On alloys and other crystals with few anions or none in our tests, it missed measured formation enthalpies by 0.05 eV per atom and volumes by 1.5% on average. Its competing phases and elements may have used any of our builds. Put on one zero, their energies agreed within 0.13 meV per atom in nine of ten, but about one magnetic run in fifty ended in another state."}, "notes": ["A learned potential took the relaxation's first steps, and DFT finished it. No distortion of lower symmetry was looked for, except any that an order of spins or orbitals brings, so the crystal may be unstable against one.", "The hull is built from a list of measured and predicted phases of these elements, in the same method. Most of those were relaxed by a learned potential and then loosely by DFT, which in a few left the potential's cell as it was.", "The states at the Fermi level are averaged over about 0.1 eV.", "The formation energy is relative to fcc Sr (ferromagnetic in r²SCAN, unlike the real metal; the moments lower that metal by about 8 meV per Sr atom), double hcp La and hcp Mg.", "Our list of phases has no other structure of this formula, so none was compared."], "caution": "Some of these results are doubtful; see the notes after them.", "values": {"formation_energy_eV_per_atom": 0.008, "energy_above_hull_meV_per_atom": 92, "cohesive_energy_eV_per_atom": 2.47, "band_gap_eV": 0.0, "states_at_fermi_level_per_eV_per_atom": 0.85, "unenhanced_sommerfeld_coefficient_mJ_per_K2_per_mol_of_atoms": 2.01, "density_g_per_cm3": 3.6, "volume_Å3_per_atom": 38.56, "magnetic_order": "antiferromagnetic", "kind_of_order_is_decided_in_this_method": true, "net_moment_μB_per_formula_unit": 0.0, "dimensions_of_bonding": 3, "is_polar": true, "nearest_neighbours_Å": {"La–Mg": 3.42, "Sr–Mg": 3.61}, "neighbours": {"Sr": "4 Mg at 3.61 Å, 4 Sr at 3.98 Å and 5 La at 4.19 Å", "La": "4 Mg at 3.42 Å, 4 La at 3.98 Å and 5 Sr at 4.19 Å", "Mg": "4 La at 3.42 Å and 4 Sr at 3.61 Å"}, "shortest_distances_of_other_pairs_Å": {"Mg–Mg": 3.98}, "lowest_mixture_of_other_formulas": [{"formula": "LaMg", "space_group": "Pm-3m", "share_of_atoms": 0.667, "formation_energy_eV_per_atom": -0.125, "structure_is_from": "the Materials Project"}, {"formula": "Sr", "share_of_atoms": 0.333}], "energy_above_that_mixture_meV_per_atom": 92}, "structure": {"cell": {"a": 3.982, "c": 14.592}, "sites": [["Sr", "2a", 0, 0, 0], ["La", "2a", 0, 0, 0.2874], ["Mg", "2a", 0, 0, 0.6545]], "relaxed_in": "r²SCAN", "before_relaxation": {"source": "a calculated one from the Alexandria database", "space_group": "I4mm", "cell": {"a": 3.989, "c": 14.225}, "sites": [["Sr", "2a", 0, 0, 0], ["La", "2a", 0, 0, 0.2895], ["Mg", "2a", 0, 0, 0.656]]}}, "notes_on_the_results": {"notes": ["DFT often gives a metal weak moments that the real one lacks, so this one's may not be real."]}, "run_times": {"relaxation_and_ground_state": ["The learned potential PET-MAD, first guess at the structure, which DFT may not use (3 atoms): 13 s on 4 vCPUs (AMD EPYC).", "r²SCAN single point, 7 runs: from 9 s (3 atoms, 72 k-points, spin-polarised) to 37 s (6 atoms, 200 k-points, spin-polarised, light settings) on 4 vCPUs (Intel Xeon), summing to 2.2 min.", "r²SCAN single point, 2 runs (spin-polarised, light settings): 23 s (6 atoms, 288 k-points) and 1.9 min (12 atoms, 144 k-points) on 16 vCPUs (AMD EPYC).", "r²SCAN relaxation (3 atoms, 400 k-points, spin-polarised, 6 steps): 41 s on 4 vCPUs (Intel Xeon).", "r²SCAN relaxation, 2 runs (spin-polarised): 25 s (3 atoms, 1,728 k-points, 3 steps) and 47 s (6 atoms, 864 k-points, 5 steps) on 16 vCPUs (AMD EPYC).", "r²SCAN single point with band energies (6 atoms, 864 k-points, bands at 111 k-points, spin-polarised): 29 s on 16 vCPUs (Intel Xeon).", "Together these used 75 vCPU-minutes."]}}